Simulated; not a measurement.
{"formula": "C8H9CoNO6", "space_group": "P-1", "property": "relaxed structure and formation energy", "method": {"name": "r²SCAN+rVV10", "program": "dft", "known_error": "On molecular and organic crystals with hydrogen in our tests, none with a Hubbard U, it put 14 formation energies 0.1 eV per atom below their measured enthalpies, and made volumes 5% too small, on average. Its competing phases and elements may have used one too. Put on one zero, their energies agreed within 0.13 meV per atom in nine of ten, but about one magnetic run in fifty ended in another state."}, "notes": ["The hull is built from a list of measured and predicted phases of these elements, in the same method. Most of those were relaxed by a learned potential and then loosely by DFT, which in a few left the potential's cell as it was.", "In our tests the cohesive energies of 22 transition metals missed by 0.4 eV per atom on average, and a compound carries its elements' errors in proportion.", "The formation energy leaves out zero-point energy, which matters with so much hydrogen, and in our tests those of compounds rich in N–H bonds lay 0.06 to 0.19 eV per atom below their measured enthalpies.", "An organic compound can lie far above the hull and still keep, since its bonds change only over high barriers.", "The groups are judged by their atoms' distances, and leave out bonds to metals.", "A label such as H1 counts that element's sites, in the structure's order.", "The formation energy is relative to N₂ molecules, H₂ molecules, ferromagnetic fcc Co (lower in r²SCAN+rVV10 than its usual form), graphite and O₂ molecules.", "Our list of phases has no other structure of this formula, so none was compared.", "Without a U, the gap in r²SCAN+rVV10 of a compound with moments on an open d shell can be several times too narrow.", "r²SCAN+rVV10 can choose the wrong magnetic order, or give one to a crystal that really has none."], "values": {"formation_energy_eV_per_atom": -0.615, "energy_above_hull_meV_per_atom": 127, "cohesive_energy_eV_per_atom": 5.0, "band_gap_eV": 1.82, "gap_is_direct": true, "least_direct_gap_eV": 1.82, "density_g_per_cm3": 2.01, "volume_Å3_per_atom": 9.06, "magnetic_order": "antiferromagnetic", "kind_of_order_is_decided_in_this_method": true, "net_moment_μB_per_formula_unit": 0.0, "covalent_groups_of_non_metals_per_formula_unit": {"C8H5NO4": 1, "H2O": 2}, "dimensions_of_bonding": 1, "is_polar": false, "nearest_neighbours_Å": {"H–O": 0.97, "N–H": 1.02, "H–C": 1.08, "C–O": 1.26, "C–C": 1.39, "Co–O": 2.04}, "neighbours": {"N": "2 H at 1.02 Å (108° apart), 1 C at 1.41 Å and 1 Co at 2.15 Å (C–N–Co 119°)", "H1": "1 N at 1.02 Å, facing 1 O at 1.93 Å (N–H···O 162°)", "H2": "1 N at 1.02 Å, facing 1 O at 2.26 Å (N–H···O 162°)", "H3, H4 and H6": "1 O at 0.97 to 0.98 Å, facing 1 O at 1.77 to 1.83 Å (O–H···O 158 to 166°)", "H5, H7 and H9": "1 C at 1.08 Å", "H8": "1 O at 0.99 Å, facing 1 O at 1.72 Å (O–H···O 169°)", "Co": "5 O at 2.04 to 2.23 Å and 1 N at 2.15 Å [CoO₅N octahedron, angles 61 to 104°]", "C1 and C4": "2 O at 1.26 to 1.28 Å (119 to 125° apart) and 1 C at 1.48 to 1.49 Å", "C2": "2 C at 1.39 Å and 1 N at 1.41 Å", "C3, C5 and C7": "1 H at 1.08 Å and 2 C at 1.39 Å (C–C–C 120 to 121°)", "C6 and C8": "3 C at 1.39 to 1.49 Å", "O1": "1 C at 1.26 Å", "O2 and O4": "2 H at 0.97 to 0.99 Å (107 to 109° apart) and 1 Co at 2.04 to 2.09 Å", "O3, O5 and O6": "1 C at 1.26 to 1.28 Å and 1 Co at 2.05 to 2.23 Å (C–O–Co 86 to 133°)"}, "shortest_distances_of_other_pairs_Å": {"Co–C": 2.49}, "lowest_mixture_of_other_formulas": [{"formula": "C", "share_of_atoms": 0.287}, {"formula": "(NH4)4(CO3)(HCO3)2·H2O", "space_group": "Fmm2", "share_of_atoms": 0.247, "formation_energy_eV_per_atom": -0.915, "structure_is_from": "the Materials Project"}, {"formula": "H2O", "space_group": "R-3", "share_of_atoms": 0.24, "formation_energy_eV_per_atom": -1.067, "structure_is_from": "the Materials Project"}, {"formula": "NH4HCO3", "space_group": "Pccn", "share_of_atoms": 0.133, "formation_energy_eV_per_atom": -0.965, "structure_is_from": "the Materials Project"}, {"formula": "Co3O4", "space_group": "Fd-3m", "share_of_atoms": 0.093, "formation_energy_eV_per_atom": -1.409, "structure_is_from": "the Materials Project"}], "energy_above_that_mixture_meV_per_atom": 127}, "structure": {"cell": {"a": 6.436, "b": 7.943, "c": 10.179, "alpha": 113.31, "beta": 101.12, "gamma": 98.96}, "sites": [["N", "2i", 0.1351, 0.4538, 0.2024], ["H", "2i", 0.0149, 0.4071, 0.1046], ["H", "2i", 0.0686, 0.419, 0.2744], ["H", "2i", 0.1002, 0.2792, 0.5818], ["H", "2i", 0.1461, 0.1066, 0.3855], ["H", "2i", 0.1941, 0.8409, 0.8834], ["H", "2i", 0.2403, 0.2414, 0.7078], ["H", "2i", 0.266, 0.3482, 0.9546], ["H", "2i", 0.4027, 0.1249, 0.4352], ["H", "2i", 0.3978, 0.3824, 0.3942], ["Co", "2i", 0.2023, 0.7587, 0.3046], ["C", "2i", 0.2383, 0.7468, 0.6047], ["C", "2i", 0.3094, 0.3691, 0.1761], ["C", "2i", 0.331, 0.7797, 0.8657], ["C", "2i", 0.3788, 0.7721, 0.1108], ["C", "2i", 0.3622, 0.3231, 0.0417], ["C", "2i", 0.3832, 0.733, 0.7316], ["C", "2i", 0.4369, 0.3412, 0.2888], ["C", "2i", 0.4559, 0.7485, 0.9778], ["O", "2i", 0.0413, 0.7428, 0.6009], ["O", "2i", 0.1213, 0.2979, 0.6849], ["O", "2i", 0.1733, 0.7483, 0.0953], ["O", "2i", 0.2553, 0.0464, 0.415], ["O", "2i", 0.3253, 0.7538, 0.5038], ["O", "2i", 0.5051, 0.8034, 0.2341]], "relaxed_in": "r²SCAN+rVV10", "before_relaxation": {"source": "a measured one from the Crystallography Open Database", "space_group": "P-1", "cell": {"a": 6.417, "b": 8.092, "c": 10.149, "alpha": 113.18, "beta": 99.95, "gamma": 99}, "sites": [["N", "2i", 0.1401, 0.4592, 0.2069], ["H", "2i", 0.0389, 0.4155, 0.1172], ["H", "2i", 0.0745, 0.418, 0.2659], ["H", "2i", 0.093, 0.281, 0.59], ["H", "2i", 0.15, 0.097, 0.373], ["H", "2i", 0.2093, 0.8344, 0.8818], ["H", "2i", 0.227, 0.236, 0.708], ["H", "2i", 0.2857, 0.3456, 0.9687], ["H", "2i", 0.373, 0.097, 0.43], ["H", "2i", 0.3983, 0.3718, 0.3823], ["Co", "2i", 0.202, 0.7512, 0.3049], ["C", "2i", 0.2434, 0.7523, 0.6053], ["C", "2i", 0.3142, 0.3725, 0.1807], ["C", "2i", 0.3292, 0.7804, 0.8655], ["C", "2i", 0.3681, 0.7655, 0.1082], ["C", "2i", 0.3705, 0.3267, 0.0456], ["C", "2i", 0.3855, 0.7345, 0.7307], ["C", "2i", 0.4366, 0.3411, 0.2907], ["C", "2i", 0.4502, 0.7464, 0.9759], ["O", "2i", 0.048, 0.749, 0.6034], ["O", "2i", 0.1152, 0.2932, 0.6805], ["O", "2i", 0.1649, 0.7498, 0.0963], ["O", "2i", 0.2461, 0.0316, 0.407], ["O", "2i", 0.3334, 0.7587, 0.5043], ["O", "2i", 0.4927, 0.787, 0.2282]]}}, "measured": ["Measured at 153 K: a = 6.417 Å, b = 8.092 Å, c = 10.149 Å, α = 113.18°, β = 99.95° and γ = 99.00° (Yang et al., Acta Crystallographica E, 2007; COD 2214768). The relaxed volume is 2.0% smaller. In the measured cell, the relaxed fractional coordinates put every atom but H within 0.13 Å of its measured place, and every H within 0.26 Å. A measured place of H is often rough, above all where it was found with X-rays, which hardly see H and put it too near the atom that it is bonded to."], "notes_on_the_results": {"notes": ["DFT reaches this structure both by itself and after a learned potential has taken the relaxation's first steps. No distortion of lower symmetry was looked for, except any that an order of spins or orbitals brings, so the crystal may be unstable against one.", "The lowest orders that were compared lie within 1 meV per magnetic atom of each other, so in this method the crystal would order only below about 10 K, if at all, unless other pairs of spins couple more strongly.", "The strongest bonds, judged by their lengths, form chains, and the shortest contact between those is H–O at 1.72 Å. Between atoms other than H it is O–O at 2.69 Å.", "The band gap is direct, at the zone-boundary point k = (0, 0.5, 0). The valence bands are as high at the zone-boundary point k = (0.5, −0.5, 0), to within 0.01 eV. The conduction bands are as low at Γ, to within 0.01 eV. Here k is in the reciprocal axes of the conventional cell."]}, "run_times": {"relaxation_and_ground_state": ["The learned potential PET-OMat, first guess at the structure, which DFT may not use (50 atoms): 20 s on 4 vCPUs (Intel Xeon).", "r²SCAN+rVV10 single point, 25 runs: from 10 s (50 atoms, 18 k-points, light settings) to 46 s (100 atoms, 8 k-points, spin-polarised, light settings) on 16 vCPUs (AMD EPYC), summing to 8.9 min.", "r²SCAN+rVV10 relaxation, 5 runs (50 atoms, spin-polarised): from 34 s (36 k-points, 2 steps) to 2.2 min (96 k-points, 2 steps) on 16 vCPUs (AMD EPYC), summing to 6.9 min.", "r²SCAN+rVV10 single point with band energies, 2 runs (50 atoms, 96 k-points, spin-polarised): 2.4 min (bands at 46 k-points) and 3.6 min (bands at 117 k-points) on 16 vCPUs (AMD EPYC).", "Together these used 5.8 vCPU-hours."]}}